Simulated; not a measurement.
{"formula": "ZrGaSn", "space_group": "Cmcm", "property": "Bader charges", "method": {"name": "r²SCAN, with Bader's analysis of the density", "program": "our DFT code", "known_error": "In our tests on over 100 crystals, our DFT code's and VASP's mean charges of an element differed by 0.01 e in the median, and by about 0.3 e at most, in perchlorates, where our DFT code's match a calculation with all the electrons."}, "notes": ["A Bader charge is not an oxidation state: in a salt it's usually smaller, and in an alloy it also counts how the atoms share the space.", "Our own script averages the atoms' charges, and gives any maximum of the density on a bond between two like atoms of a non-metal or metalloid to those atoms.", "Electrons between the atoms, as in an electride, count as an atom's unless the density has a maximum there.", "The values leave out spin–orbit coupling."], "values": {"mean_charges_e": {"Zr": 1.33, "Ga": -0.87, "Sn": -0.46}, "mean_basin_volumes_Å3": {"Zr": 16.2, "Ga": 21.3, "Sn": 24.4}}, "structure": {"cell": {"a": 4.113, "b": 14.953, "c": 4.026}, "sites": [["Zr", "4c", 0, 0.0932, 0.25], ["Ga", "4c", 0, 0.4464, 0.25], ["Sn", "4c", 0, 0.7521, 0.25]], "relaxed_in": "r²SCAN", "starting_structure": "a calculated one from the Alexandria database"}, "ground_state": {"method": "r²SCAN", "program": "our DFT code", "energy_above_hull_meV_per_atom": 57, "magnetic_order": "none"}, "run_times": {"this_property": ["Our DFT code, r²SCAN single point with Bader charges (6 atoms, 792 k-points): 23 s on 4 vCPUs (AMD EPYC)."]}}